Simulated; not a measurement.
{"formula": "Mo3Ir", "space_group": "Pm-3n", "property": "surface energy and work function", "of": {"face": "(1 0 0)", "terminations": ["Mo, with Mo2Ir at 1.24 Å beneath it as cut", "Mo2Ir, with Mo at 1.24 Å beneath it as cut"]}, "method": {"name": "r²SCAN on a slab", "program": "dft", "known_error": "In our r²SCAN tests, work functions were 0.2 eV too low on average and up to 0.7 (37 faces of 16 crystals), and five elements' mean surface energies within 21% of measurement; compounds' are untested."}, "notes": ["The surface stress is rough: in our test on one face of a metal, it went from 0.8 to 1.9 N/m with the mesh and the thickness.", "The cut breaks 36.5 Mo–Mo (2.48 to 3.04 Å) and 24.3 Mo–Ir (2.78 Å) bonds per nm², for the two new faces together.", "The slab's two sides differ, so its energy and stress are their means, and any pair of numbers is in the order of the terminations.", "The slab is bare and stoichiometric. A learned potential (PET-OMat) chose its cut and starting positions, from which r²SCAN relaxed it, with its middle held. A reconstruction may have been missed, and no other thickness was tried.", "The values leave out spin–orbit coupling."], "caution": "Some of these results are doubtful; see the notes after them.", "structure": {"cell": {"a": 4.967}, "sites": [["Mo", "6c", 0.25, 0, 0.5], ["Ir", "2a", 0, 0, 0]], "relaxed_in": "r²SCAN", "starting_structure": "a calculated one from the Materials Project", "slab": {"atoms": 24, "thickness_A": 14.9, "surface_cell": {"a": 4.97, "b": 4.97, "gamma": 90.0}}}, "values": {"mean_surface_energy_J_per_m2": 3.0, "work_function_eV": [4.11, 4.86], "mean_tensile_surface_stress_averaged_over_directions_N_per_m": 3.0, "outer_atoms_move_out_from_slab_middle_A": [{"Mo": -0.15}, {"Mo": -0.16, "Ir": -0.15}]}, "ground_state": {"method": "r²SCAN", "program": "dft", "energy_above_hull_meV_per_atom": 75, "magnetic_order": "none"}, "notes_on_the_results": {"notes": ["The final run, on a finer mesh than the relaxation's, leaves forces of up to 0.09 eV/Å, so the moves are rough.", "Another cut of this face gives 3.01 J/m²."]}, "run_times": {"this_property": ["The learned potential PET-OMat, first guess at the structure, which DFT may not use (8 atoms): 9 s on 4 vCPUs (AMD EPYC).", "The learned potential PET-OMat, screening and relaxations of candidate slabs, 3 runs (at most 112 atoms): from 48 s (1 face) to 99 s (8 faces) on 16 vCPUs, summing to 3.3 min.", "r²SCAN relaxation in a fixed cell, 6 runs (cell with vacuum): from 2.5 min (24 atoms, 48 k-points, 6 steps) to 23 min (64 atoms, 18 k-points, 17 steps) on 16 vCPUs (AMD EPYC), summing to 49 min.", "r²SCAN single point, 8 runs: from 22 s (16 atoms, 836 k-points) to 10 min (64 atoms, 40 k-points, cell with vacuum) on 16 vCPUs (AMD EPYC), summing to 16 min.", "r²SCAN single point, 4 runs: from 24 s (8 atoms, 1,694 k-points) to 94 s (16 atoms, 896 k-points) on 4 vCPUs, summing to 4.0 min.", "Together these used 18 vCPU-hours.", "These runs were for 6 cuts of its faces together."]}}